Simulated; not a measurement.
{"material": "amorphous Nb₀.₆Hf₀.₄O₁.₉₇N₀.₂₂ on GaN", "family": "amorphous insulators on GaN and silicon carbide", "design": {"channel": "GaN", "host": "Nb", "guest": "Hf", "share": 0.4, "nitrogen": 0.1}, "what": "one periodic stack of amorphous Nb₀.₆Hf₀.₄O₁.₉₇N₀.₂₂ and GaN(0001), with two interfaces", "formula": "Ga120Hf13Nb20H18N128O73", "method": "Quenched from the melt with the learned potential PET-MAD, and partly relaxed in r²SCAN with the channel's inner planes held. The barriers use this stack's line-up, HSE06 edges for the channel, and dielectric-dependent PBE0 edges for the vibrating glass. The channel is two mirrored halves, whose backs are capped with hydrogen and face each other across a gap.", "check_against_measurements": {"summary": "Barriers for holes were compared with 18 photoemission values from three groups, mostly of simple oxides on GaN. A change of insulator within one group's values was 0.63 eV off, against 1.03 eV for predicting no change, but among the metal oxides alone it was hardly better than predicting no change. Barriers for electrons failed the same check (1.6 eV off, no better than no change), and oxynitrides, the interface's own dipole and the other properties are unchecked.", "properties": {"barrier for holes": {"bar": "missed, with an error in a change of 0.63 eV, where 0.5 was allowed and predicting no change gives 1.03", "least_change_taken_as_resolved": "0.65 eV"}}, "failed": {"barrier for electrons": "an error in a change of 1.63 eV, against a bar of 0.50 and 1.60 for predicting no change"}}, "known_limit": "Against 12 measured cases on GaN and SiC, ten of this method's conduction edges were within about 0.8 eV, as often high as low. MgO's was about 3 eV too low, and that of an oxide of Al and Ti 1.5 eV too high. So a change in the barrier for electrons between insulators was no better than predicting none.", "caveats": ["By our own rule, a cell is partly crystallised if its cations' strongest Bragg peak is over half a perfect crystal's. Glassy ones have 0.15 to 0.4 of it, and some lie between.", "The hybrid's gaps of these glasses can miss those of real films by about 2 eV either way. Silica's is 9.9 eV against a measured 8.9 (Afanas'ev and Stesmans, 2000), and MgO's barriers on GaN are 2.3 eV for holes and 0.1 for electrons, against a measured 1.2 and 2.8 (Supardan and colleagues, 2019)."], "quench_ps": 13.8, "partly_crystallised": false, "strongest_bragg_peak_of_the_cations": 0.456, "barriers_ev": {"electrons": 0.068, "holes": 1.086}, "r2scan_gap_at_one_k_point_ev": 1.971, "largest_force_left_ev_angstrom": 0.136, "structure_from_learned_potential": {"lattice_angstrom": [[9.567, 5.524, 0.0], [-9.567, 5.524, 0.0], [0.0, 0.0, 46.413]], "sites_fractional": [["Ga", 0.997, 0.4961, 0.6051], ["Ga", 0.1663, 0.8343, 0.6016], ["Ga", 0.9998, 0.0004, 0.6054], ["Ga", 0.1631, 0.3313, 0.6047], ["Ga", 0.33, 0.6629, 0.6041], ["Ga", 0.3301, 0.1639, 0.6048], ["Ga", 0.4964, 0.4971, 0.6038], ["Ga", 0.6661, 0.831, 0.6044], ["Ga", 0.4973, 0.9998, 0.6057], ["Ga", 0.6655, 0.3339, 0.6031], ["Ga", 0.833, 0.6654, 0.605], ["Ga", 0.8327, 0.1651, 0.6044], ["N", 0.1649, 0.665, 0.5904], ["N", 0.3341, 0.001, 0.59], ["N", 0.1654, 0.1664, 0.5908], ["N", 0.3302, 0.4967, 0.5902], ["N", 0.4989, 0.833, 0.592], ["N", 0.4959, 0.3304, 0.5899], ["N", 0.6649, 0.6638, 0.5912], ["N", 0.832, 0.9969, 0.5911], ["N", 0.664, 0.1643, 0.5913], ["N", 0.8321, 0.4991, 0.5902], ["N", 0.9982, 0.8346, 0.5904], ["N", 0.9991, 0.3321, 0.59], ["Ga", 0.1662, 0.6657, 0.5485], ["Ga", 0.3341, 0.0009, 0.5483], ["Ga", 0.1666, 0.1668, 0.5489], ["Ga", 0.3326, 0.499, 0.5485], ["Ga", 0.4998, 0.8335, 0.5492], ["Ga", 0.4991, 0.3328, 0.5484], ["Ga", 0.6666, 0.666, 0.5489], ["Ga", 0.8337, 0.9998, 0.5489], ["Ga", 0.6663, 0.1662, 0.5489], ["Ga", 0.8336, 0.5001, 0.5486], ["Ga", 0.9993, 0.8338, 0.5485], ["Ga", 0.0003, 0.3335, 0.5486], ["N", 0.0, 0.5, 0.5348], ["N", 0.1667, 0.8333, 0.5348], ["N", 0.0, 0.0, 0.5348], ["N", 0.1667, 0.3333, 0.5348], ["N", 0.3333, 0.6667, 0.5348], ["N", 0.3333, 0.1667, 0.5348], ["N", 0.5, 0.5, 0.5348], ["N", 0.6667, 0.8333, 0.5348], ["N", 0.5, 0.0, 0.5348], ["N", 0.6667, 0.3333, 0.5348], ["N", 0.8333, 0.6667, 0.5348], ["N", 0.8333, 0.1667, 0.5348], ["Ga", 0.0, 0.5, 0.4926], ["Ga", 0.1667, 0.8333, 0.4926], ["Ga", 0.0, 0.0, 0.4926], ["Ga", 0.1667, 0.3333, 0.4926], ["Ga", 0.3333, 0.6667, 0.4926], ["Ga", 0.3333, 0.1667, 0.4926], ["Ga", 0.5, 0.5, 0.4926], ["Ga", 0.6667, 0.8333, 0.4926], ["Ga", 0.5, 0.0, 0.4926], ["Ga", 0.6667, 0.3333, 0.4926], ["Ga", 0.8333, 0.6667, 0.4926], ["Ga", 0.8333, 0.1667, 0.4926], ["N", 0.1667, 0.6667, 0.4788], ["N", 0.3333, 1.0, 0.4788], ["N", 0.1667, 0.1667, 0.4788], ["N", 0.3333, 0.5, 0.4788], ["N", 0.5, 0.8333, 0.4788], ["N", 0.5, 0.3333, 0.4788], ["N", 0.6667, 0.6667, 0.4788], ["N", 0.8333, 1.0, 0.4788], ["N", 0.6667, 0.1667, 0.4788], ["N", 0.8333, 0.5, 0.4788], ["N", 0.0, 0.8333, 0.4788], ["N", 1.0, 0.3333, 0.4788], ["Ga", 0.1667, 0.6667, 0.4366], ["Ga", 0.3333, 1.0, 0.4366], ["Ga", 0.1667, 0.1667, 0.4366], ["Ga", 0.3333, 0.5, 0.4366], ["Ga", 0.5, 0.8333, 0.4366], ["Ga", 0.5, 0.3333, 0.4366], ["Ga", 0.6667, 0.6667, 0.4366], ["Ga", 0.8333, 1.0, 0.4366], ["Ga", 0.6667, 0.1667, 0.4366], ["Ga", 0.8333, 0.5, 0.4366], ["Ga", 0.0, 0.8333, 0.4366], ["Ga", 1.0, 0.3333, 0.4366], ["N", 0.0, 0.5, 0.4229], ["N", 0.1667, 0.8333, 0.4229], ["N", 0.0, 0.0, 0.4229], ["N", 0.1667, 0.3333, 0.4229], ["N", 0.3333, 0.6667, 0.4229], ["N", 0.3333, 0.1667, 0.4229], ["N", 0.5, 0.5, 0.4229], ["N", 0.6667, 0.8333, 0.4229], ["N", 0.5, 0.0, 0.4229], ["N", 0.6667, 0.3333, 0.4229], ["N", 0.8333, 0.6667, 0.4229], ["N", 0.8333, 0.1667, 0.4229], ["Ga", 0.0, 0.5, 0.3807], ["Ga", 0.1667, 0.8333, 0.3807], ["Ga", 0.0, 0.0, 0.3807], ["Ga", 0.1667, 0.3333, 0.3807], ["Ga", 0.3333, 0.6667, 0.3807], ["Ga", 0.3333, 0.1667, 0.3807], ["Ga", 0.5, 0.5, 0.3807], ["Ga", 0.6667, 0.8333, 0.3807], ["Ga", 0.5, 0.0, 0.3807], ["Ga", 0.6667, 0.3333, 0.3807], ["Ga", 0.8333, 0.6667, 0.3807], ["Ga", 0.8333, 0.1667, 0.3807], ["N", 0.1667, 0.6667, 0.3669], ["N", 0.3333, 1.0, 0.3669], ["N", 0.1667, 0.1667, 0.3669], ["N", 0.3333, 0.5, 0.3669], ["N", 0.5, 0.8333, 0.3669], ["N", 0.5, 0.3333, 0.3669], ["N", 0.6667, 0.6667, 0.3669], ["N", 0.8333, 1.0, 0.3669], ["N", 0.6667, 0.1667, 0.3669], ["N", 0.8333, 0.5, 0.3669], ["N", 0.0, 0.8333, 0.3669], ["N", 1.0, 0.3333, 0.3669], ["H", 0.3333, 1.0, 0.3449], ["H", 0.1667, 0.1667, 0.3449], ["H", 0.3333, 0.5, 0.3449], ["H", 0.5, 0.8333, 0.3449], ["H", 0.6667, 0.6667, 0.3449], ["H", 0.6667, 0.1667, 0.3449], ["H", 0.8333, 0.5, 0.3449], ["H", 0.0, 0.8333, 0.3449], ["H", 1.0, 0.3333, 0.3449], ["Ga", 0.999, 0.5047, 0.0003], ["Ga", 0.1686, 0.8375, 0.0019], ["Ga", 0.9954, 0.0012, 0.0014], ["Ga", 0.1689, 0.3387, 0.0005], ["Ga", 0.3337, 0.6667, 0.0003], ["Ga", 0.3311, 0.1693, 0.003], ["Ga", 0.5005, 0.5041, 0.9985], ["Ga", 0.6675, 0.836, 0.9994], ["Ga", 0.502, 0.0042, 0.0006], ["Ga", 0.6688, 0.3376, 0.0012], ["Ga", 0.8318, 0.6689, 0.0002], ["Ga", 0.8321, 0.1666, 0.0004], ["N", 0.1682, 0.6688, 0.014], ["N", 0.3345, 0.0033, 0.0152], ["N", 0.1634, 0.1692, 0.0149], ["N", 0.3354, 0.5033, 0.0146], ["N", 0.4996, 0.8345, 0.0129], ["N", 0.5004, 0.3378, 0.0133], ["N", 0.6657, 0.669, 0.0138], ["N", 0.8299, 0.0004, 0.015], ["N", 0.6681, 0.1707, 0.0142], ["N", 0.8351, 0.5051, 0.0148], ["N", 0.9998, 0.8352, 0.0136], ["N", 0.9994, 0.3368, 0.0128], ["Ga", 0.1671, 0.6665, 0.056], ["Ga", 0.3338, 0.0003, 0.0566], ["Ga", 0.1658, 0.167, 0.0564], ["Ga", 0.3341, 0.5005, 0.056], ["Ga", 0.5003, 0.8332, 0.0555], ["Ga", 0.5006, 0.3349, 0.0558], ["Ga", 0.6663, 0.6669, 0.0556], ["Ga", 0.8325, 0.9997, 0.0563], ["Ga", 0.6671, 0.1672, 0.056], ["Ga", 0.834, 0.5011, 0.0563], ["Ga", 0.9996, 0.8333, 0.0559], ["Ga", 0.9999, 0.3337, 0.0555], ["N", 0.0, 0.5, 0.0697], ["N", 0.1667, 0.8333, 0.0697], ["N", 0.0, 0.0, 0.0697], ["N", 0.1667, 0.3333, 0.0697], ["N", 0.3333, 0.6667, 0.0697], ["N", 0.3333, 0.1667, 0.0697], ["N", 0.5, 0.5, 0.0697], ["N", 0.6667, 0.8333, 0.0697], ["N", 0.5, 0.0, 0.0697], ["N", 0.6667, 0.3333, 0.0697], ["N", 0.8333, 0.6667, 0.0697], ["N", 0.8333, 0.1667, 0.0697], ["Ga", 0.0, 0.5, 0.1119], ["Ga", 0.1667, 0.8333, 0.1119], ["Ga", 0.0, 0.0, 0.1119], ["Ga", 0.1667, 0.3333, 0.1119], ["Ga", 0.3333, 0.6667, 0.1119], ["Ga", 0.3333, 0.1667, 0.1119], ["Ga", 0.5, 0.5, 0.1119], ["Ga", 0.6667, 0.8333, 0.1119], ["Ga", 0.5, 0.0, 0.1119], ["Ga", 0.6667, 0.3333, 0.1119], ["Ga", 0.8333, 0.6667, 0.1119], ["Ga", 0.8333, 0.1667, 0.1119], ["N", 0.1667, 0.6667, 0.1257], ["N", 0.3333, 1.0, 0.1257], ["N", 0.1667, 0.1667, 0.1257], ["N", 0.3333, 0.5, 0.1257], ["N", 0.5, 0.8333, 0.1257], ["N", 0.5, 0.3333, 0.1257], ["N", 0.6667, 0.6667, 0.1257], ["N", 0.8333, 1.0, 0.1257], ["N", 0.6667, 0.1667, 0.1257], ["N", 0.8333, 0.5, 0.1257], ["N", 0.0, 0.8333, 0.1257], ["N", 1.0, 0.3333, 0.1257], ["Ga", 0.1667, 0.6667, 0.1679], ["Ga", 0.3333, 1.0, 0.1679], ["Ga", 0.1667, 0.1667, 0.1679], ["Ga", 0.3333, 0.5, 0.1679], ["Ga", 0.5, 0.8333, 0.1679], ["Ga", 0.5, 0.3333, 0.1679], ["Ga", 0.6667, 0.6667, 0.1679], ["Ga", 0.8333, 1.0, 0.1679], ["Ga", 0.6667, 0.1667, 0.1679], ["Ga", 0.8333, 0.5, 0.1679], ["Ga", 0.0, 0.8333, 0.1679], ["Ga", 1.0, 0.3333, 0.1679], ["N", 0.0, 0.5, 0.1817], ["N", 0.1667, 0.8333, 0.1817], ["N", 0.0, 0.0, 0.1817], ["N", 0.1667, 0.3333, 0.1817], ["N", 0.3333, 0.6667, 0.1817], ["N", 0.3333, 0.1667, 0.1817], ["N", 0.5, 0.5, 0.1817], ["N", 0.6667, 0.8333, 0.1817], ["N", 0.5, 0.0, 0.1817], ["N", 0.6667, 0.3333, 0.1817], ["N", 0.8333, 0.6667, 0.1817], ["N", 0.8333, 0.1667, 0.1817], ["Ga", 0.0, 0.5, 0.2238], ["Ga", 0.1667, 0.8333, 0.2238], ["Ga", 0.0, 0.0, 0.2238], ["Ga", 0.1667, 0.3333, 0.2238], ["Ga", 0.3333, 0.6667, 0.2238], ["Ga", 0.3333, 0.1667, 0.2238], ["Ga", 0.5, 0.5, 0.2238], ["Ga", 0.6667, 0.8333, 0.2238], ["Ga", 0.5, 0.0, 0.2238], ["Ga", 0.6667, 0.3333, 0.2238], ["Ga", 0.8333, 0.6667, 0.2238], ["Ga", 0.8333, 0.1667, 0.2238], ["N", 0.1667, 0.6667, 0.2376], ["N", 0.3333, 1.0, 0.2376], ["N", 0.1667, 0.1667, 0.2376], ["N", 0.3333, 0.5, 0.2376], ["N", 0.5, 0.8333, 0.2376], ["N", 0.5, 0.3333, 0.2376], ["N", 0.6667, 0.6667, 0.2376], ["N", 0.8333, 1.0, 0.2376], ["N", 0.6667, 0.1667, 0.2376], ["N", 0.8333, 0.5, 0.2376], ["N", 0.0, 0.8333, 0.2376], ["N", 1.0, 0.3333, 0.2376], ["H", 0.3333, 1.0, 0.2596], ["H", 0.1667, 0.1667, 0.2596], ["H", 0.3333, 0.5, 0.2596], ["H", 0.5, 0.8333, 0.2596], ["H", 0.6667, 0.6667, 0.2596], ["H", 0.6667, 0.1667, 0.2596], ["H", 0.8333, 0.5, 0.2596], ["H", 0.0, 0.8333, 0.2596], ["H", 1.0, 0.3333, 0.2596], ["O", 0.4457, 0.7866, 0.7963], ["O", 0.9249, 0.0096, 0.8579], ["Nb", 0.5982, 0.4558, 0.7752], ["O", 0.4171, 0.3205, 0.762], ["Nb", 0.685, 0.6785, 0.9328], ["O", 0.068, 0.8425, 0.7476], ["O", 0.7037, 0.375, 0.9626], ["Hf", 0.7327, 0.2482, 0.7742], ["O", 0.7143, 0.6236, 0.7533], ["O", 0.6712, 0.8187, 0.6446], ["O", 0.9851, 0.134, 0.9117], ["O", 0.7017, 0.9652, 0.6996], ["O", 0.2585, 0.3319, 0.9065], ["O", 0.4822, 0.6531, 0.6924], ["Nb", 0.005, 0.9437, 0.7694], ["O", 0.1728, 0.8395, 0.6417], ["O", 0.193, 0.0325, 0.694], ["O", 0.6621, 0.1023, 0.7414], ["O", 0.3043, 0.1504, 0.9633], ["Hf", 0.8052, 0.4958, 0.8387], ["Hf", 0.4614, 0.9392, 0.823], ["O", 0.6107, 0.8862, 0.8503], ["N", 0.4585, 0.1613, 0.906], ["O", 0.7193, 0.5469, 0.913], ["Nb", 0.3092, 0.0535, 0.8788], ["O", 0.1629, 0.4733, 0.691], ["Hf", 0.1473, 0.1625, 0.9411], ["O", 0.6855, 0.8422, 0.9592], ["O", 0.8605, 0.6791, 0.6437], ["Nb", 0.4874, 0.322, 0.6643], ["O", 0.1925, 0.8454, 0.9619], ["O", 0.8145, 0.6644, 0.9604], ["N", 0.9476, 0.8628, 0.8074], ["N", 0.2309, 0.1462, 0.8569], ["Nb", 0.3612, 0.1357, 0.7771], ["O", 0.278, 0.8669, 0.908], ["Nb", 0.789, 0.0558, 0.8364], ["O", 0.7995, 0.3345, 0.9131], ["O", 0.1466, 0.8652, 0.8592], ["Nb", 0.6612, 0.7922, 0.6832], ["O", 0.4697, 0.472, 0.6438], ["O", 0.1626, 0.7887, 0.6918], ["O", 0.8637, 0.69, 0.8564], ["Nb", 0.8717, 0.1294, 0.7288], ["O", 0.6782, 0.5125, 0.8113], ["Hf", 0.1482, 0.6897, 0.8735], ["O", 0.407, 0.9252, 0.7017], ["Nb", 0.1266, 0.2081, 0.8783], ["N", 0.3216, 0.1514, 0.6467], ["Nb", 0.3148, 0.5044, 0.6711], ["O", 0.6327, 0.3399, 0.6421], ["Hf", 0.0027, 0.6597, 0.6638], ["O", 0.1929, 0.488, 0.8003], ["O", 0.8018, 0.1876, 0.8599], ["O", 0.3619, 0.0371, 0.7463], ["Nb", 0.1498, 0.1465, 0.6728], ["O", 0.4728, 0.0484, 0.8594], ["O", 0.3112, 0.6453, 0.9589], ["Hf", 0.3557, 0.0271, 0.9399], ["O", 0.9157, 0.2658, 0.7564], ["O", 0.5988, 0.4437, 0.698], ["Nb", 0.7989, 0.0133, 0.9322], ["O", 0.4966, 0.0176, 0.9619], ["O", 0.3169, 0.3295, 0.6859], ["N", 0.2031, 0.3562, 0.9602], ["O", 0.9374, 0.174, 0.812], ["O", 0.8124, 0.2475, 0.6976], ["Nb", 0.3401, 0.5015, 0.9368], ["Nb", 0.3868, 0.6049, 0.8049], ["O", 0.7801, 0.7353, 0.6992], ["O", 0.0143, 0.177, 0.6982], ["O", 0.0256, 0.0284, 0.6451], ["O", 0.4895, 0.5571, 0.783], ["O", 0.8438, 0.1735, 0.643], ["O", 0.681, 0.3504, 0.8628], ["O", 0.0023, 0.5406, 0.9603], ["Hf", 0.1768, 0.6914, 0.937], ["O", 0.1733, 0.106, 0.7789], ["Hf", 0.0228, 0.3778, 0.8222], ["O", 0.1045, 0.3359, 0.8574], ["Hf", 0.6089, 0.0955, 0.7002], ["N", 0.4998, 0.5362, 0.9579], ["O", 0.5595, 0.2506, 0.7905], ["Nb", 0.7543, 0.562, 0.7176], ["N", 0.9925, 0.493, 0.6454], ["O", 0.1827, 0.0481, 0.911], ["O", 0.0147, 0.536, 0.8475], ["O", 0.7921, 0.8436, 0.9126], ["Hf", 0.4603, 0.7169, 0.8734], ["Hf", 0.6407, 0.1882, 0.888], ["O", 0.3246, 0.6285, 0.643], ["O", 0.8186, 0.1371, 0.9612], ["Nb", 0.3155, 0.9738, 0.6686], ["Nb", 0.9796, 0.8741, 0.8459], ["O", 0.4677, 0.9922, 0.646], ["O", 0.4877, 0.1733, 0.689], ["N", 0.8853, 0.9924, 0.7501], ["O", 0.8517, 0.3839, 0.8071], ["O", 0.6606, 0.0725, 0.8073], ["O", 0.9117, 0.5711, 0.7026], ["O", 0.7192, 0.403, 0.7502], ["O", 0.6756, 0.0315, 0.9086], ["O", 0.4323, 0.5832, 0.8434], ["Nb", 0.235, 0.8443, 0.7299], ["Nb", 0.8268, 0.4839, 0.9343], ["O", 0.2673, 0.6269, 0.9004], ["O", 0.9866, 0.0182, 0.9621], ["O", 0.2468, 0.7183, 0.7489], ["O", 0.5147, 0.6415, 0.9075], ["O", 0.0162, 0.6241, 0.9085], ["Hf", 0.9706, 0.3251, 0.6679], ["O", 0.1528, 0.3256, 0.6459], ["O", 0.3385, 0.0001, 0.8057], ["O", 0.3277, 0.7614, 0.8496]]}, "structure_after_r2scan": {"lattice_angstrom": [[9.567, 5.524, 0.0], [-9.567, 5.524, 0.0], [0.0, 0.0, 46.413]], "sites_fractional": [["Ga", 0.9959, 0.4936, 0.6054], ["Ga", 0.1655, 0.8326, 0.6014], ["Ga", 0.9995, 0.9987, 0.605], ["Ga", 0.1628, 0.3294, 0.6048], ["Ga", 0.3295, 0.6604, 0.6042], ["Ga", 0.3298, 0.1618, 0.6044], ["Ga", 0.4956, 0.4944, 0.6041], ["Ga", 0.6657, 0.8292, 0.605], ["Ga", 0.4965, 0.997, 0.6032], ["Ga", 0.6648, 0.3326, 0.6026], ["Ga", 0.8334, 0.6638, 0.605], ["Ga", 0.8328, 0.1637, 0.604], ["N", 0.1646, 0.6631, 0.5906], ["N", 0.3322, 0.9988, 0.5892], ["N", 0.165, 0.1649, 0.5906], ["N", 0.33, 0.4947, 0.5902], ["N", 0.4987, 0.8294, 0.5915], ["N", 0.4953, 0.3289, 0.5897], ["N", 0.6644, 0.6622, 0.5916], ["N", 0.831, 0.9947, 0.5911], ["N", 0.6644, 0.1637, 0.5909], ["N", 0.8319, 0.4976, 0.5901], ["N", 0.9977, 0.833, 0.5902], ["N", 0.9993, 0.3307, 0.59], ["Ga", 0.1662, 0.6654, 0.5486], ["Ga", 0.3334, 0.0006, 0.5478], ["Ga", 0.1666, 0.1668, 0.5488], ["Ga", 0.3326, 0.4987, 0.5486], ["Ga", 0.4999, 0.8325, 0.5489], ["Ga", 0.499, 0.3327, 0.5483], ["Ga", 0.6666, 0.6659, 0.5491], ["Ga", 0.8334, 0.9993, 0.5489], ["Ga", 0.6667, 0.1666, 0.5486], ["Ga", 0.8338, 0.5002, 0.5486], ["Ga", 0.9992, 0.8336, 0.5485], ["Ga", 0.0005, 0.3337, 0.5486], ["N", 0.0, 0.5, 0.5348], ["N", 0.1667, 0.8333, 0.5348], ["N", 0.0, 0.0, 0.5348], ["N", 0.1667, 0.3333, 0.5348], ["N", 0.3333, 0.6667, 0.5348], ["N", 0.3333, 0.1667, 0.5348], ["N", 0.5, 0.5, 0.5348], ["N", 0.6667, 0.8333, 0.5348], ["N", 0.5, 0.0, 0.5348], ["N", 0.6667, 0.3333, 0.5348], ["N", 0.8333, 0.6667, 0.5348], ["N", 0.8333, 0.1667, 0.5348], ["Ga", 0.0, 0.5, 0.4926], ["Ga", 0.1667, 0.8333, 0.4926], ["Ga", 0.0, 0.0, 0.4926], ["Ga", 0.1667, 0.3333, 0.4926], ["Ga", 0.3333, 0.6667, 0.4926], ["Ga", 0.3333, 0.1667, 0.4926], ["Ga", 0.5, 0.5, 0.4926], ["Ga", 0.6667, 0.8333, 0.4926], ["Ga", 0.5, 0.0, 0.4926], ["Ga", 0.6667, 0.3333, 0.4926], ["Ga", 0.8333, 0.6667, 0.4926], ["Ga", 0.8333, 0.1667, 0.4926], ["N", 0.1667, 0.6667, 0.4788], ["N", 0.3333, 1.0, 0.4788], ["N", 0.1667, 0.1667, 0.4788], ["N", 0.3333, 0.5, 0.4788], ["N", 0.5, 0.8333, 0.4788], ["N", 0.5, 0.3333, 0.4788], ["N", 0.6667, 0.6667, 0.4788], ["N", 0.8333, 1.0, 0.4788], ["N", 0.6667, 0.1667, 0.4788], ["N", 0.8333, 0.5, 0.4788], ["N", 0.0, 0.8333, 0.4788], ["N", 1.0, 0.3333, 0.4788], ["Ga", 0.1667, 0.6667, 0.4366], ["Ga", 0.3333, 1.0, 0.4366], ["Ga", 0.1667, 0.1667, 0.4366], ["Ga", 0.3333, 0.5, 0.4366], ["Ga", 0.5, 0.8333, 0.4366], ["Ga", 0.5, 0.3333, 0.4366], ["Ga", 0.6667, 0.6667, 0.4366], ["Ga", 0.8333, 1.0, 0.4366], ["Ga", 0.6667, 0.1667, 0.4366], ["Ga", 0.8333, 0.5, 0.4366], ["Ga", 0.0, 0.8333, 0.4366], ["Ga", 1.0, 0.3333, 0.4366], ["N", 0.0, 0.5, 0.4229], ["N", 0.1667, 0.8333, 0.4229], ["N", 0.0, 0.0, 0.4229], ["N", 0.1667, 0.3333, 0.4229], ["N", 0.3333, 0.6667, 0.4229], ["N", 0.3333, 0.1667, 0.4229], ["N", 0.5, 0.5, 0.4229], ["N", 0.6667, 0.8333, 0.4229], ["N", 0.5, 0.0, 0.4229], ["N", 0.6667, 0.3333, 0.4229], ["N", 0.8333, 0.6667, 0.4229], ["N", 0.8333, 0.1667, 0.4229], ["Ga", 0.0, 0.5, 0.3807], ["Ga", 0.1667, 0.8333, 0.3807], ["Ga", 0.0, 0.0, 0.3807], ["Ga", 0.1667, 0.3333, 0.3807], ["Ga", 0.3333, 0.6667, 0.3807], ["Ga", 0.3333, 0.1667, 0.3807], ["Ga", 0.5, 0.5, 0.3807], ["Ga", 0.6667, 0.8333, 0.3807], ["Ga", 0.5, 0.0, 0.3807], ["Ga", 0.6667, 0.3333, 0.3807], ["Ga", 0.8333, 0.6667, 0.3807], ["Ga", 0.8333, 0.1667, 0.3807], ["N", 0.1667, 0.6667, 0.3669], ["N", 0.3333, 1.0, 0.3669], ["N", 0.1667, 0.1667, 0.3669], ["N", 0.3333, 0.5, 0.3669], ["N", 0.5, 0.8333, 0.3669], ["N", 0.5, 0.3333, 0.3669], ["N", 0.6667, 0.6667, 0.3669], ["N", 0.8333, 1.0, 0.3669], ["N", 0.6667, 0.1667, 0.3669], ["N", 0.8333, 0.5, 0.3669], ["N", 0.0, 0.8333, 0.3669], ["N", 1.0, 0.3333, 0.3669], ["H", 0.3333, 1.0, 0.3449], ["H", 0.1667, 0.1667, 0.3449], ["H", 0.3333, 0.5, 0.3449], ["H", 0.5, 0.8333, 0.3449], ["H", 0.6667, 0.6667, 0.3449], ["H", 0.6667, 0.1667, 0.3449], ["H", 0.8333, 0.5, 0.3449], ["H", 0.0, 0.8333, 0.3449], ["H", 1.0, 0.3333, 0.3449], ["Ga", 0.0012, 0.5052, 0.0005], ["Ga", 0.1712, 0.8384, 0.0017], ["Ga", 0.9975, 0.0017, 0.0012], ["Ga", 0.1714, 0.3397, 0.0002], ["Ga", 0.3359, 0.6667, 0.0004], ["Ga", 0.3341, 0.1697, 0.0032], ["Ga", 0.5031, 0.5051, 0.9986], ["Ga", 0.6702, 0.8363, 0.9992], ["Ga", 0.5048, 0.0044, 0.0008], ["Ga", 0.6716, 0.3382, 0.0008], ["Ga", 0.8342, 0.669, 0.0001], ["Ga", 0.8343, 0.167, 0.0], ["N", 0.1704, 0.6697, 0.014], ["N", 0.337, 0.0037, 0.0152], ["N", 0.166, 0.1698, 0.0147], ["N", 0.3378, 0.5038, 0.0146], ["N", 0.5022, 0.8346, 0.0129], ["N", 0.5035, 0.3383, 0.0133], ["N", 0.6687, 0.67, 0.0138], ["N", 0.8323, 0.0011, 0.0149], ["N", 0.6707, 0.1714, 0.0141], ["N", 0.8371, 0.5054, 0.0148], ["N", 0.0023, 0.8359, 0.0134], ["N", 0.0015, 0.3371, 0.0128], ["Ga", 0.1673, 0.6667, 0.056], ["Ga", 0.334, 0.0003, 0.0566], ["Ga", 0.166, 0.1672, 0.0564], ["Ga", 0.3343, 0.5005, 0.0561], ["Ga", 0.5006, 0.8332, 0.0555], ["Ga", 0.5011, 0.3351, 0.0558], ["Ga", 0.6667, 0.6671, 0.0556], ["Ga", 0.8326, 0.9998, 0.0562], ["Ga", 0.6674, 0.1674, 0.056], ["Ga", 0.834, 0.5011, 0.0563], ["Ga", 0.9998, 0.8334, 0.0558], ["Ga", 0.0001, 0.3336, 0.0555], ["N", 0.0, 0.5, 0.0697], ["N", 0.1667, 0.8333, 0.0697], ["N", 0.0, 0.0, 0.0697], ["N", 0.1667, 0.3333, 0.0697], ["N", 0.3333, 0.6667, 0.0697], ["N", 0.3333, 0.1667, 0.0697], ["N", 0.5, 0.5, 0.0697], ["N", 0.6667, 0.8333, 0.0697], ["N", 0.5, 0.0, 0.0697], ["N", 0.6667, 0.3333, 0.0697], ["N", 0.8333, 0.6667, 0.0697], ["N", 0.8333, 0.1667, 0.0697], ["Ga", 0.0, 0.5, 0.1119], ["Ga", 0.1667, 0.8333, 0.1119], ["Ga", 0.0, 0.0, 0.1119], ["Ga", 0.1667, 0.3333, 0.1119], ["Ga", 0.3333, 0.6667, 0.1119], ["Ga", 0.3333, 0.1667, 0.1119], ["Ga", 0.5, 0.5, 0.1119], ["Ga", 0.6667, 0.8333, 0.1119], ["Ga", 0.5, 0.0, 0.1119], ["Ga", 0.6667, 0.3333, 0.1119], ["Ga", 0.8333, 0.6667, 0.1119], ["Ga", 0.8333, 0.1667, 0.1119], ["N", 0.1667, 0.6667, 0.1257], ["N", 0.3333, 1.0, 0.1257], ["N", 0.1667, 0.1667, 0.1257], ["N", 0.3333, 0.5, 0.1257], ["N", 0.5, 0.8333, 0.1257], ["N", 0.5, 0.3333, 0.1257], ["N", 0.6667, 0.6667, 0.1257], ["N", 0.8333, 1.0, 0.1257], ["N", 0.6667, 0.1667, 0.1257], ["N", 0.8333, 0.5, 0.1257], ["N", 0.0, 0.8333, 0.1257], ["N", 1.0, 0.3333, 0.1257], ["Ga", 0.1667, 0.6667, 0.1679], ["Ga", 0.3333, 1.0, 0.1679], ["Ga", 0.1667, 0.1667, 0.1679], ["Ga", 0.3333, 0.5, 0.1679], ["Ga", 0.5, 0.8333, 0.1679], ["Ga", 0.5, 0.3333, 0.1679], ["Ga", 0.6667, 0.6667, 0.1679], ["Ga", 0.8333, 1.0, 0.1679], ["Ga", 0.6667, 0.1667, 0.1679], ["Ga", 0.8333, 0.5, 0.1679], ["Ga", 0.0, 0.8333, 0.1679], ["Ga", 1.0, 0.3333, 0.1679], ["N", 0.0, 0.5, 0.1817], ["N", 0.1667, 0.8333, 0.1817], ["N", 0.0, 0.0, 0.1817], ["N", 0.1667, 0.3333, 0.1817], ["N", 0.3333, 0.6667, 0.1817], ["N", 0.3333, 0.1667, 0.1817], ["N", 0.5, 0.5, 0.1817], ["N", 0.6667, 0.8333, 0.1817], ["N", 0.5, 0.0, 0.1817], ["N", 0.6667, 0.3333, 0.1817], ["N", 0.8333, 0.6667, 0.1817], ["N", 0.8333, 0.1667, 0.1817], ["Ga", 0.0, 0.5, 0.2238], ["Ga", 0.1667, 0.8333, 0.2238], ["Ga", 0.0, 0.0, 0.2238], ["Ga", 0.1667, 0.3333, 0.2238], ["Ga", 0.3333, 0.6667, 0.2238], ["Ga", 0.3333, 0.1667, 0.2238], ["Ga", 0.5, 0.5, 0.2238], ["Ga", 0.6667, 0.8333, 0.2238], ["Ga", 0.5, 0.0, 0.2238], ["Ga", 0.6667, 0.3333, 0.2238], ["Ga", 0.8333, 0.6667, 0.2238], ["Ga", 0.8333, 0.1667, 0.2238], ["N", 0.1667, 0.6667, 0.2376], ["N", 0.3333, 1.0, 0.2376], ["N", 0.1667, 0.1667, 0.2376], ["N", 0.3333, 0.5, 0.2376], ["N", 0.5, 0.8333, 0.2376], ["N", 0.5, 0.3333, 0.2376], ["N", 0.6667, 0.6667, 0.2376], ["N", 0.8333, 1.0, 0.2376], ["N", 0.6667, 0.1667, 0.2376], ["N", 0.8333, 0.5, 0.2376], ["N", 0.0, 0.8333, 0.2376], ["N", 1.0, 0.3333, 0.2376], ["H", 0.3333, 1.0, 0.2596], ["H", 0.1667, 0.1667, 0.2596], ["H", 0.3333, 0.5, 0.2596], ["H", 0.5, 0.8333, 0.2596], ["H", 0.6667, 0.6667, 0.2596], ["H", 0.6667, 0.1667, 0.2596], ["H", 0.8333, 0.5, 0.2596], ["H", 0.0, 0.8333, 0.2596], ["H", 1.0, 0.3333, 0.2596], ["O", 0.4654, 0.7717, 0.7968], ["O", 0.9394, 0.0083, 0.8584], ["Nb", 0.6103, 0.4508, 0.7749], ["O", 0.4488, 0.3089, 0.7548], ["Nb", 0.6896, 0.6754, 0.933], ["O", 0.105, 0.8502, 0.7489], ["O", 0.7088, 0.3724, 0.9622], ["Hf", 0.7611, 0.2587, 0.7746], ["O", 0.7145, 0.6161, 0.753], ["O", 0.669, 0.8183, 0.6455], ["O", 0.9917, 0.1299, 0.9119], ["O", 0.6984, 0.9576, 0.703], ["O", 0.2678, 0.3277, 0.9072], ["O", 0.4824, 0.6454, 0.6921], ["Nb", 0.0388, 0.9542, 0.7689], ["O", 0.1695, 0.8366, 0.6415], ["O", 0.1931, 0.0245, 0.6932], ["O", 0.6814, 0.0936, 0.7469], ["O", 0.3119, 0.1513, 0.9633], ["Hf", 0.8209, 0.4975, 0.8394], ["Hf", 0.4752, 0.9289, 0.822], ["O", 0.625, 0.8835, 0.8513], ["N", 0.469, 0.1531, 0.9053], ["O", 0.7281, 0.5474, 0.9126], ["Nb", 0.3196, 0.0382, 0.8783], ["O", 0.1621, 0.4658, 0.691], ["Hf", 0.1554, 0.1637, 0.9417], ["O", 0.6905, 0.841, 0.9593], ["O", 0.8636, 0.6737, 0.6435], ["Nb", 0.4879, 0.3154, 0.6648], ["O", 0.1989, 0.8465, 0.9618], ["O", 0.8195, 0.6615, 0.9604], ["N", 0.9763, 0.8782, 0.8067], ["N", 0.2182, 0.1097, 0.8555], ["Nb", 0.3906, 0.13, 0.7724], ["O", 0.2829, 0.8686, 0.9076], ["Nb", 0.8021, 0.0529, 0.8371], ["O", 0.8075, 0.3352, 0.9126], ["O", 0.1708, 0.8558, 0.8567], ["Nb", 0.6592, 0.7897, 0.6841], ["O", 0.4679, 0.4637, 0.6438], ["O", 0.1727, 0.7822, 0.6917], ["O", 0.8956, 0.6983, 0.8549], ["Nb", 0.8807, 0.1251, 0.729], ["O", 0.6999, 0.5124, 0.8103], ["Hf", 0.1584, 0.682, 0.8739], ["O", 0.4188, 0.9079, 0.6976], ["Nb", 0.1349, 0.1902, 0.8793], ["N", 0.3226, 0.1466, 0.6461], ["Nb", 0.3134, 0.4972, 0.671], ["O", 0.6309, 0.338, 0.6415], ["Hf", 0.0067, 0.6566, 0.6637], ["O", 0.2003, 0.4851, 0.8039], ["O", 0.8223, 0.1937, 0.8594], ["O", 0.4121, 0.0353, 0.7414], ["Nb", 0.1518, 0.1397, 0.6722], ["O", 0.4819, 0.0442, 0.8577], ["O", 0.3151, 0.6435, 0.9595], ["Hf", 0.364, 0.0288, 0.94], ["O", 0.9354, 0.271, 0.7551], ["O", 0.6042, 0.4326, 0.6984], ["Nb", 0.8075, 0.012, 0.9325], ["O", 0.5025, 0.0162, 0.9619], ["O", 0.3185, 0.3224, 0.6858], ["N", 0.2046, 0.3558, 0.96], ["O", 0.9466, 0.1681, 0.8116], ["O", 0.802, 0.2302, 0.6984], ["Nb", 0.3446, 0.4988, 0.9364], ["Nb", 0.3946, 0.5901, 0.8076], ["O", 0.7766, 0.7266, 0.6988], ["O", 0.0137, 0.1721, 0.6967], ["O", 0.0263, 0.0236, 0.6446], ["O", 0.4752, 0.5139, 0.786], ["O", 0.8473, 0.1711, 0.6424], ["O", 0.689, 0.3497, 0.8623], ["O", 0.0078, 0.5405, 0.9606], ["Hf", 0.1817, 0.6897, 0.9377], ["O", 0.2102, 0.1148, 0.7772], ["Hf", 0.031, 0.3677, 0.8256], ["O", 0.1232, 0.3235, 0.8582], ["Hf", 0.5989, 0.085, 0.7081], ["N", 0.5045, 0.5342, 0.958], ["O", 0.5743, 0.2477, 0.7901], ["Nb", 0.7594, 0.5583, 0.717], ["N", 0.9926, 0.4872, 0.6458], ["O", 0.1941, 0.0557, 0.9101], ["O", 0.0233, 0.5234, 0.8502], ["O", 0.7966, 0.8407, 0.9127], ["Hf", 0.4755, 0.717, 0.874], ["Hf", 0.6533, 0.1884, 0.8871], ["O", 0.3238, 0.6219, 0.643], ["O", 0.825, 0.1375, 0.961], ["Nb", 0.3219, 0.9681, 0.6674], ["Nb", 0.0119, 0.8872, 0.845], ["O", 0.4559, 0.9795, 0.6422], ["O", 0.4889, 0.1603, 0.6876], ["N", 0.9178, 0.9979, 0.7485], ["O", 0.8677, 0.3839, 0.8087], ["O", 0.6731, 0.0668, 0.8088], ["O", 0.9174, 0.5691, 0.7025], ["O", 0.7417, 0.4044, 0.7505], ["O", 0.6872, 0.0308, 0.9079], ["O", 0.4519, 0.5785, 0.8455], ["Nb", 0.2555, 0.8351, 0.7286], ["Nb", 0.8336, 0.4834, 0.9342], ["O", 0.278, 0.6281, 0.9019], ["O", 0.9916, 0.0174, 0.9619], ["O", 0.266, 0.7041, 0.7456], ["O", 0.5211, 0.6342, 0.9079], ["O", 0.0244, 0.6221, 0.9087], ["Hf", 0.9652, 0.3159, 0.6687], ["O", 0.154, 0.3207, 0.6457], ["O", 0.3619, 0.9881, 0.8003], ["O", 0.34, 0.7497, 0.8495]]}, "definitions": "The barrier for holes is the channel's valence edge less the insulator's, and that for electrons is the insulator's conduction edge less the channel's. By our own rule, the glass's valence edge passes over one filled level for every 20 anions, which in oxides usually puts it 0.2 to 0.7 eV under the highest, and with nitrogen can put it further. Its conduction edge passes over up to as many empty levels that are spread over fewer than ten atoms.", "run_times": ["r²SCAN and HSE06 on the channel's crystal (4 atoms): 11 s on 16 vCPUs (Intel Xeon).", "melt, quench and vibrations of the glass with PET-MAD, 6 runs (102 atoms): 1,365 to 2,168 s each on 4 vCPUs (AMD EPYC, Intel Xeon).", "r²SCAN relaxation of the glass in the DFT code, 6 runs (102 atoms): 364 to 1,121 s each on 16 vCPUs (AMD EPYC, Intel Xeon).", "levels of the glass in the DFT code, once with HSE06 and twice with dielectric-dependent PBE0, 6 runs (102 atoms): 673 to 873 s each on 16 vCPUs (Intel Xeon).", "melt and quench of the insulator on the channel with PET-MAD, 10 runs (282 atoms): 550 to 1,756 s each on 16 vCPUs (AMD EPYC, Intel Xeon).", "r²SCAN relaxation of the stack in the DFT code, 10 runs (372 atoms): 500 to 2,485 s each on 16 vCPUs (AMD EPYC, Intel Xeon)."]}